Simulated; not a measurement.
{"step": "Ru(cymene)(chd)* → Ru(chd)* + cymene*", "covered_by": "NH*, 9 in the cell, or 5.7 a nm²", "abbreviations": {"cymene": "p-cymene, C10H14", "chd": "1,3-cyclohexadiene, C6H8"}, "face": "Ru(0001)", "about": "Part of a network of reactions for the thermal atomic layer deposition of Ru on itself. The slab was cut from the crystal at rev-vdW-DF2's lattice (a = 2.711, c = 4.276 Å), and is 6.4 Å thick, with its lowest 50% of atoms held. In rev-vdW-DF2's tests of this slab with Cl, CO and an adatom, a finer k-mesh than the energies' moved an energy of adsorption by up to 0.01 eV (0.5%), a wider cell (where the site was the same) by 0.01 eV (0.6%), and more held layers by 0.07 eV (3.3%), where the percentages are of those energies' mean size.", "method": "Plane-wave PAW DFT in our DFT code. rev-vdW-DF2 made the structures and vibrations, from starts that learned potentials proposed, and r²SCAN+rVV10, optB88-vdW and RPBE are single points on those structures. optB88-vdW is close kin to rev-vdW-DF2, so their agreement shows little. RPBE has no dispersion, so it binds large fragments too weakly, to the slab and to each other. A star marks what is adsorbed. Energies are electronic, with no zero-point energy unless they say so. PET-MAD ran with D3 dispersion. The slab is Ru100, with its lowest 50 atoms held, in a cell of 1.59 nm² by 27.5 Å, with a dipole correction. Its k-mesh is 2×2 shifted for structures and 3×3 shifted for energies, which are extrapolated from a Gaussian smearing of 0.2 eV. Each energy had a search for lower electronic states. rev-vdW-DF2's also tested for a magnet, and the other methods have spin only where it found one. In a bond or a structure the slab's atoms are marked (s) and the layer's (l), and z is from the slab's highest atom under the layer alone. Atoms count as bonded within 1.22 times the sum of their covalent radii plus 0.1 Å, and hollows of different stacking aren't told apart. Wavenumbers are with the slab held still, so by the reduced mass the stretch of a bond to one of its atoms is too low, by up to about half where that atom is much the lighter. The layer is held still too, so the stretch of a heavy atom's bond to one of its light atoms can be several times too low. The layer's copies are spectators, and whatever the equation names is added to them. Every structure has that same count, which stay whole on the slab but are arranged anew, and its energy is taken against the layer alone, as its own search arranged it, which needn't be the lowest way. What is added can squeeze the spectators into the rest of a small cell, which can cost more than on a wide face at this coverage. Only a metal atom that is added, bare or in a complex, may bond to spectators, and not if one of its ligands is their like. Any other bond to one counts as another species, and so as another step. Whether such a layer would form, or last at a process's temperature, isn't tested here. Each reactant and product is at its lowest found, in a cell of its own with the whole layer. But Ru(cymene)(chd)* was sought by landing the free molecule, so a lower form may lie behind a barrier. A path may pass through such a form, and the values still count from the given one.", "the_layer_alone_in_rev-vdW-DF2": {"copies_by_their_bonds": {"N to 3 Ru": 9}}, "search": "The learned potential PET-MAD began 64 scans, tried tops in 272 further arrangements of the spectators, and refined the lowest. DFT tried 4 of its lowest paths, and a lower one may exist. Moves between sites, of the spectators too, are taken to be faster than the step.", "known_errors": ["Against 15 barriers of small molecules on Ru, Rh, Ir and NiAl, derived from measurements (three are those of functionals that match molecular beams, one of them RPBE), the mean absolute error was 0.41 eV (46% of the mean size) in rev-vdW-DF2, 0.50 (55%) in r²SCAN+rVV10, 0.35 (39%) in optB88-vdW and 0.16 (18%) in RPBE. On average rev-vdW-DF2 put the 7 from the gas 0.56 eV (77%) too low, the 5 splittings on the surface 0.29 eV (31%) too low and the 3 recombinations 0.28 eV (22%) too high. In rev-vdW-DF2, 29 differences between them of over 0.2 eV (0.87 on average) were 58% off, and 86% had the right sign. So rev-vdW-DF2 missed our pass mark (0.2 eV and 25%, with differences under 50% off and 85% right in sign). RPBE met it. Trends between faces are barely tested. No measured case had a halogen, a precursor or a large ligand, or was on Mo or a silicide.", "In all 26 whole reactions that were checked against tabulated enthalpies (of metal halides, carbonyls and RuO₄), all four methods put the way from the gaseous precursor to the film too far uphill, by a mean 1.6 to 1.9 eV a molecule (47% to 57% of the mean size). Their spread doesn't show this error, and how it's shared among the steps is unknown.", "That check is of clean faces. Among spectators only two values were checked, water's binding among O on Ru and CO's barrier to burning among O on Rh (with 0.44 of a layer, against the measured 0.5), and the mean absolute error was 0.18 eV (20% of the mean size) in rev-vdW-DF2, 0.33 (37%) in r²SCAN+rVV10, 0.18 (21%) in optB88-vdW and 0.27 (30%) in RPBE. These are too few for a pass.", "A lower arrangement may exist. A fragment that is no step's reactant has seldom had such a start.", "Of 161 random states and tops on covered faces, a search twice as long from another seed found one lower by over 0.1 eV for 29 (18%), by 1.12 eV at most, and only a higher one for 25. It found one for 1 of the 2 that had none.", "In 14 random cases with no spin in the narrower cells, VASP's r²SCAN+rVV10 gave the saddles' heights over their two ends within 0.008 eV of this program's on average (1.0% of their mean size), and 0.04 eV at worst."], "outcome": "On the lowest proposed path DFT couldn't converge this step's saddle, so the barrier is only an estimate, which may be too high or too low. The top is no stationary point: DFT relaxed it with its reacting coordinates held where PET-MAD's path was highest, and with springs on any other bond within the adsorbate that was about to part. ", "in_rev-vdW-DF2": {"apart": {"Ru(cymene)(chd)*": "no bond to the slab"}, "at_the_top": {"bonds_to_the_slab_Å": {"Ru1–Ru(s)": [3.14]}, "own_bonds_Å": {"C2–C6": 1.5, "C6–C7": 1.4, "C7–C9": 1.41, "C9–C11": 1.4, "C11–C12": 1.52, "C12–C14": 1.53, "C12–C18": 1.54, "C11–C22": 1.4, "Ru1–C24": 2.2, "C6–C24": 1.43, "C22–C24": 1.43, "Ru1–C26": 2.1, "Ru1–C28": 2.11, "C26–C28": 1.44, "Ru1–C30": 2.2, "C28–C30": 1.44, "C30–C32": 1.52, "C32–C35": 1.54, "Ru1–C38": 2.18, "C26–C38": 1.43, "C35–C38": 1.51}, "bader_charge_e": 0.22, "bader_charges_e": {"Ru1": 0.67, "C2": 0.02, "C6": -0.03, "C7": -0.05, "C9": -0.07, "C11": -0.03, "C12": 0.07, "C14": 0.02, "C18": 0.03, "C22": -0.06, "C24": -0.08, "C26": -0.13, "C28": -0.14, "C30": -0.1, "C32": 0.05, "C35": 0.05, "C38": -0.09}, "work_function_eV": {"the_layer_alone": 3.68, "with_it": 3.5}, "wavenumbers_cm-1": "13 28 45 49 52 62 74 87 96 115 130 153 164 189 206 218 244 258 263 271 276 303 351 364 369 376 435 442 476 513 527 547 566 607 624 675 692 775 780 787 794 813 839 844 865 873 879 891 901 902 925 936 969 973 989 1004 1005 1025 1037 1040 1083 1092 1098 1116 1129 1149 1157 1183 1204 1214 1237 1276 1283 1293 1302 1315 1344 1348 1355 1366 1372 1378 1386 1413 1420 1427 1437 1439 1444 1445 1454 1456 1471 1519 1550 2886 2896 2903 2909 2916 2926 2931 2939 2951 2957 2977 2982 2987 3001 3002 3003 3021 3028 3052 3072 3092 3095", "to_the_nearest_spectators_Å": ["Ru1–N(l) 2.05", "H31–H(l) 1.95", "H5–H(l) 2.13"]}}, "notes": ["Ru(cymene)(chd)* is bound differently on the clean face (C to 1 Ru (×3); H to 1 Ru), so the two faces' values are of unlike states.", "The clean face's top is no saddle.", "In RPBE the reactant lies above the free molecule at this structure, so barriers and rates from that state mean little there."], "doubts": ["The barrier to getting through the layer from the gas has no estimate here, and may be what limits this step."], "run_times": ["a search for a fragment's layers with the learned potential PET-MAD (162 atoms): 2,599 s on 16 vCPUs (AMD EPYC).", "anneals by molecular dynamics, and relaxations with a learned potential, and not DFT (118 atoms): 104 s on one shared H100.", "relaxations with a learned potential, and not DFT (118 atoms): 1 s on one shared H100.", "rev-vdW-DF2 relaxation of a slab in our DFT code, 4 runs (118 atoms): 101 to 317 s each on 16 vCPUs (AMD EPYC, Intel Xeon).", "rev-vdW-DF2 single point on a slab in our DFT code, with a search for lower electronic states, 3 runs (118 atoms): 50 to 2,722 s each on 16 vCPUs (AMD EPYC, Intel Xeon).", "a search for a fragment's poses with the learned potential PET-MAD (139 atoms): 688 s on 16 vCPUs (AMD EPYC).", "a search for a step's saddles with the learned potential PET-MAD, 2 runs (139 to 157 atoms): 3,392 to 14,044 s each on 16 vCPUs (AMD EPYC).", "a search for a fragment's poses among spectators with the learned potential PET-MAD (157 atoms): 820 s on 16 vCPUs (AMD EPYC).", "rev-vdW-DF2 search for a saddle and its ends in our DFT code, with the learned potential PET-MAD choosing the steps (157 atoms): 8,699 s on 16 vCPUs (AMD EPYC).", "r²SCAN+rVV10 single point on a slab in our DFT code, with a search for lower electronic states, 2 runs (118 to 157 atoms): 401 to 682 s each on 16 vCPUs (AMD EPYC).", "optB88-vdW single point on a slab in our DFT code, with a search for lower electronic states, 2 runs (118 to 157 atoms): 131 to 353 s each on 16 vCPUs (AMD EPYC, Intel Xeon).", "RPBE single point on a slab in our DFT code, with a search for lower electronic states, 2 runs (118 to 157 atoms): 74 to 140 s each on 16 vCPUs (AMD EPYC).", "a run of our DFT code that needed more memory (157 atoms): 647 s on 16 vCPUs (Intel Xeon).", "rev-vdW-DF2 single point on a slab in our DFT code, with a search for lower electronic states (157 atoms): 620 s on 32 vCPUs (Intel Xeon).", "rev-vdW-DF2 force constants of an adsorbate by finite differences in our DFT code, 7 runs (157 atoms): 1,510 to 4,187 s each on 16 vCPUs (AMD EPYC, Intel Xeon)."]}